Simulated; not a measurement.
{"formula": "La2NHTe", "space_group": "I-4m2", "property": "band gap under pressure", "method": {"name": "r²SCAN, from cells of slightly less and more volume with the shape and atoms relaxed, at 0 K", "program": "dft", "known_error": "In our tests of r²SCAN on nine mostly stiff crystals without moments, the gap's dE/d ln V was on average 1.0 eV from the measured one and its dE/dP 7 meV per GPa, though a soft crystal's error per GPa can be many times that."}, "notes": ["The slopes leave out spin–orbit coupling, which can change them.", "The remaining notes are on the crystal's structure and ground state.", "With spin–orbit coupling a gap in r²SCAN is usually too narrow, so it needn't be nearer the real one than the gap without."], "caution": "Some of these results are doubtful; see the notes after them.", "values": {"gap_slope_with_pressure_meV_per_GPa": -26.3, "gap_slope_with_log_volume_eV": 1.74, "least_direct_gap_slope_with_log_volume_eV": 0.59, "hydrostatic_bulk_modulus_GPa": 66.1}, "structure": {"cell": {"a": 4.05, "c": 13.44}, "sites": [["La", "4e", 0, 0, 0.3465], ["N", "2c", 0, 0.5, 0.25], ["H", "2d", 0, 0.5, 0.75], ["Te", "2a", 0, 0, 0]], "relaxed_in": "r²SCAN", "starting_structure": "a calculated one from the Alexandria database"}, "ground_state": {"method": "r²SCAN", "program": "dft", "energy_above_hull_meV_per_atom": 0, "band_gap_eV": 1.07, "band_gap_with_spin_orbit_eV": 0.88, "magnetic_order": "none"}, "notes_on_the_results": {"notes": ["With 2% less and more volume (steps of 0.02 in ln V), and the shape and atoms relaxed, the pressure changes by +1.38 and −1.27 GPa, which is a bulk modulus of 66.1 GPa. Each 1% of volume changes a by 0.30% and c by 0.41%.", "The r²SCAN gap changes by −35 meV when squeezed and by +34 meV when stretched, so dE/d ln V is 1.74 eV and dE/dP is −26.3 meV per GPa.", "The least direct gap changes by −14 meV when squeezed and by +10 meV when stretched, so its dE/d ln V is 0.59 eV and its dE/dP is −9.0 meV per GPa.", "A slope of under 1 eV in the volume is within the method's error, so even its sign is unsure.", "The remaining notes are on the crystal's structure and ground state.", "Without spin–orbit coupling, a narrow gap in r²SCAN of a compound of Sb, Te, Hg or Tl can be too wide as well as too narrow."]}, "run_times": {"this_property": ["r²SCAN relaxation in a fixed cell, 5 runs (5 atoms, 400 k-points): from 18 s (1 step) to 23 s (3 steps) on 4 vCPUs (Intel Xeon), summing to 1.7 min.", "r²SCAN single point with band energies, 3 runs (5 atoms, 100 k-points, bands at 39 k-points): 7 s each on 4 vCPUs (Intel Xeon), summing to 21 s.", "Together these used 8.3 vCPU-minutes."]}}